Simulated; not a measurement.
{"property": "adsorption energy", "adsorbate": "Zr(NEt2)4", "adsorbate_name": "tetrakis(diethylamido)zirconium", "adsorbate_formula": "C16H40N4Zr", "surface": "α-cristobalite SiO₂(101) with 4.9 single silanols per nm²", "series": ["Adsorption of compounds of Zr on α-cristobalite SiO₂(101) with 4.9 single silanols per nm², changing the ligands", "Adsorption of Zr(NEt2)4 on the metals, nitrides and oxides that meet in selective deposition, changing the surface"], "definition": "The energy of the slab with one adsorbate, less those of the relaxed clean slab and the free adsorbate, so that a negative one means binding. It has no zero-point, thermal or spin–orbit term.", "method": "Plane-wave PAW DFT, with a dipole correction and Gaussian smearing of 0.01 eV, extrapolated to none. r²SCAN+rVV10 relaxed the slabs at a cutoff of 570 eV with the Γ point. rev-vdW-DF2, RPBE-D3, HSE06-D3 and ωB97M-V are self-consistent single points on those structures, at 510 eV (570 for ωB97M-V). D3 is the dftd3 library's, with zero damping for RPBE and Becke–Johnson damping for HSE06. The free adsorbate is in a box, at Γ, relaxed from a conformer that the learned potential OrbMol chose. The DFT code's cutoffs are the middle of a smooth edge, and its single points have its search for lower electronic states. The slab's runs have no spin, and that with the adsorbate was tested for a magnetic state.", "slab": "The slab was cut from the bulk crystal, with two sheets of tetrahedra. Its lowest layers are held at the bulk's places, and their cut bonds are capped with H. Its top was annealed with the learned potential PET-MAD-S 1.6, and r²SCAN+rVV10 then chose among several forms. Its cell has 64 O, 32 Si and 16 H, and one adsorbate on one side, which is 0.61 per nm².", "search": "The learned potential PET-MAD with D3 and another learned potential proposed poses from 240 starts and 48 further moves. DFT took a few steps in 13 trials, and went on to relax 6. The search was for the whole molecule, and didn't look for its reactions, whose products may lie much lower. Starts were put in contact, so a barrier may lie between the gas and a structure here.", "known_errors": "Against 14 measured energies of small molecules on hydroxylated silica, r²SCAN+rVV10 failed our check. It missed them by 0.51 eV on average (95% of their mean), mostly binding too strongly, and changes between like cases by 0.30 eV (326%). The other methods' errors in the energies were 83% in rev-vdW-DF2, 78% in RPBE-D3, 101% in HSE06-D3 and 93% in ωB97M-V. All but one of those cases set a powder against the best site of a small patch of glass, which has deep hollows and strained Si. They leave out additions across a Si–O bond, by a rule made after the first results. On quartz, the one crystal, r²SCAN+rVV10's error was 5%. None of those adsorbates had Zr. In 76 adsorptions of molecules on silicon and, less often, its oxide and nitride, mostly weak ones, the mean differences from our values corrected to CCSD(T) were 8% (0.05 eV) for r²SCAN+rVV10, 10% for rev-vdW-DF2, 12% for ωB97M-V, 15% for RPBE-D3 and 17% for HSE06-D3. In 70 random cases, two searches that were at least as thorough as this one differed by over 0.05 eV in five (by up to 1.2 eV, or about 50%), and in a sixth only one of them found a minimum with the molecule whole. So a lower structure is missed in a few per cent or more. In 25 cases, 1.3 to 2 times the area moved the energy by 0.02 eV on average (1%), and 0.19 at most. In 27 cases on nine crystalline faces, a slab half as thick again moved it by 0.01 eV on average (1%) and 0.08 at most, but on rutile TiO₂(110) the thickness moved it by up to 0.3 eV (12%).", "adsorption_energy_eV": {"r²SCAN+rVV10": -1.22, "rev-vdW-DF2": -0.98, "RPBE-D3": -1.1, "HSE06-D3": -1.2, "ωB97M-V": -1.24}, "agreement": "The 5 functionals agree on the sign. They span 0.26 eV, or 21% of r²SCAN+rVV10's value.", "lower_product_from_another_start": {"about": "So in r²SCAN+rVV10 the whole adsorbate is at best metastable. The barrier to this wasn't calculated and may be high, and other products may lie lower.", "binding": "It has become C16H42N4Zr (with H2 from the slab, bonded to the surface's O). Within the slab 2 O–H bonds opened.", "energy_from_the_same_zero_eV": {"r²SCAN+rVV10": -2.56, "rev-vdW-DF2": -2.28, "RPBE-D3": -2.32, "HSE06-D3": -2.48, "ωB97M-V": -2.66}}, "log10_of_the_desorption_rate_per_s": {"about": "Only an estimate, which takes the binding energy for the barrier. Its prefactor of 1e16 per second is assumed, and could be off by two or three powers of ten. Each 0.1 eV of error in the energy is about another, and r²SCAN+rVV10 mostly binds too strongly, so the true rate is probably higher, and may lie outside the range. A reaction may come first.", "150 °C": {"r²SCAN+rVV10": 1, "range_over_the_functionals": [1, 4]}, "300 °C": {"r²SCAN+rVV10": 5, "range_over_the_functionals": [5, 7]}}, "in_r²SCAN+rVV10": {"geometry": {"about": "A bond here is a distance within 0.4 Å of the sum of two covalent radii, or 0.3 Å with H.", "binding": "No atom of it is within bonding distance of the surface. It accepts 3 hydrogen bonds.", "hydrogen_bonds_ang": [{"surface O–H···N": 1.77}, {"surface O–H···N": 2.08}, {"surface O–H···N": 2.23}], "height_of_its_lowest_C_over_the_outermost_O_ang": 1.24, "its_most_changed_bonds_free_and_adsorbed_ang": {"Zr–N": [[2.06, 2.099], [2.063, 2.085], [2.062, 2.07], [2.076, 2.073]], "C–N": [[1.453, 1.473], [1.445, 1.465], [1.454, 1.47], [1.455, 1.467]], "C–H": [[1.104, 1.094], [1.103, 1.094], [1.098, 1.093], [1.104, 1.099]]}, "largest_move_in_the_slab_but_for_H_ang": {"O": 0.35}, "shortest_distance_to_its_periodic_images_ang": 3.87}, "parts_of_the_energy_eV": {"straining_the_slab": 0.34, "straining_the_adsorbate": 0.29, "between_its_periodic_images_without_the_slab": -0.03, "joining_the_two_in_those_shapes": -1.82}, "rVV10's_term_within_the_whole_eV": -0.78, "bader_charges_e": {"net_on_the_adsorbate's_atoms": 0.14, "at_its_closest_bonds_before_and_after": {"surface H (which had bonds to 1 O)": [0.62, 0.62], "adsorbate N (which had bonds to 2 C and 1 Zr)": [-1.25, -1.26]}}, "dipole_of_the_free_adsorbate_debye": 0.61, "shift_of_the_vacuum_level_on_adsorption_eV": -0.81, "other_relaxed_structures": [{"binding": "No atom of it is within bonding distance of the surface. It accepts 2 hydrogen bonds.", "energy_from_the_same_zero_eV": -1.17}], "structure": {"about": "In Å, from the slab's nearest atom, with z along the outward normal.", "cell_ang": [[12.857, 0.0, 0.0], [-2.052, 12.692, 0.0], [0.0, 0.0, 32.0]], "adsorbate": ["Zr 0.85 0.87 2.57", "C -0.52 2.17 6.23", "C 0.77 1.67 5.59", "N 0.57 0.62 4.60", "C 0.34 -0.69 5.20", "C 1.59 -1.34 5.77", "H -1.20 2.57 5.48", "H -1.03 1.37 6.76", "H -0.31 2.97 6.96", "H 1.28 2.51 5.10", "H 1.46 1.33 6.38", "H -0.43 -0.63 5.98", "H -0.08 -1.36 4.44", "H 2.34 -1.48 4.99", "H 2.04 -0.74 6.57", "H 1.36 -2.32 6.20", "C -3.12 0.91 2.02", "C -1.94 0.80 1.07", "N -0.80 0.03 1.58", "C -1.13 -1.35 1.94", "C -1.57 -2.23 0.77", "H -3.85 1.62 1.62", "H -2.81 1.25 3.01", "H -3.63 -0.05 2.14", "H -2.28 0.39 0.12", "H -1.56 1.80 0.84", "H -1.90 -1.37 2.72", "H -0.24 -1.81 2.39", "H -0.78 -2.30 0.01", "H -2.47 -1.85 0.30", "H -1.77 -3.25 1.12", "C -0.08 4.60 3.67", "C -0.24 3.49 2.64", "N 1.01 2.90 2.12", "C 2.03 3.90 1.80", "C 3.10 3.38 0.86", "H 0.53 4.29 4.52", "H 0.37 5.48 3.23", "H -1.06 4.88 4.05", "H -0.84 3.88 1.81", "H -0.85 2.68 3.08", "H 2.50 4.27 2.72", "H 1.55 4.77 1.33", "H 2.66 3.07 -0.09", "H 3.83 4.16 0.65", "H 3.64 2.52 1.27", "C 3.86 0.99 3.70", "C 3.80 -0.18 2.73", "N 2.49 -0.32 2.09", "C 2.36 -1.58 1.36", "C 2.36 -2.85 2.21", "H 3.54 1.93 3.24", "H 4.89 1.15 4.04", "H 3.24 0.81 4.58", "H 4.57 -0.07 1.96", "H 4.05 -1.09 3.28", "H 3.16 -1.67 0.62", "H 1.43 -1.55 0.78", "H 2.17 -3.71 1.58", "H 1.60 -2.81 2.99", "H 3.33 -3.01 2.70"], "nearest_atoms_of_the_slab": ["H 0.00 0.00 0.00", "H 0.44 3.10 0.13", "H 3.21 0.42 0.11", "H -2.20 3.36 -0.59", "O 4.22 -3.23 -0.75", "O -0.11 3.63 -0.48", "O 2.78 1.93 -2.25", "O 4.02 0.43 -0.41", "O 0.46 0.21 -0.86", "O -3.77 -1.08 -1.81", "H 5.12 -2.97 -0.49", "O -2.59 1.24 -2.42", "O -3.14 3.33 -0.85", "O -0.06 -4.32 -1.82", "O 1.63 5.22 -1.82", "O -1.27 -0.97 -2.59", "O 1.07 -1.95 -2.32", "Si 4.12 1.12 -1.86", "Si -2.73 -0.33 -2.79", "Si 0.26 -0.55 -2.26", "O -5.33 -2.83 -0.48", "Si 0.34 4.25 -1.90", "O -1.68 -6.05 -0.50", "H -5.07 -3.76 -0.41", "O 5.38 2.15 -1.82", "Si -5.03 -2.09 -1.90", "O 4.15 5.40 -2.52", "O 5.91 6.49 -0.83"]}}, "orbital_levels_from_the_vacuum_eV": {"about": "A thin slab's edges differ from a thick crystal's, and may be those of either face. An empty level within 1.2 eV of the vacuum is left out.", "r²SCAN+rVV10": {"clean_slab_over_the_whole_zone": {"highest_filled": -8.31, "lowest_empty": -1.59}, "free_adsorbate": {"highest_filled": -4.5}, "with_the_adsorbate_on_the_mesh": {"highest_filled": -4.67, "shares_of_those_on_the_adsorbate": [0.97]}}, "HSE06": {"clean_slab_over_the_whole_zone": {"highest_filled": -9.17, "lowest_empty": -1.4}, "free_adsorbate": {"highest_filled": -5.12}, "with_the_adsorbate_on_the_mesh": {"highest_filled": -5.27, "shares_of_those_on_the_adsorbate": [0.97]}}}, "runs_below": "They are those on the slab with its adsorbate, and any that ran out of memory. The references' had like inputs, and are left out with their warnings. The first steps were stopped after six on purpose, which the DFT code can call a failure.", "run_times": ["relaxations with a learned potential, and not DFT (173 atoms): 75 s on one shared H100.", "search for poses with the learned potential PET-MAD-S 1.6.0 and D3 (173 atoms): 3,665 s on 16 vCPUs (AMD EPYC).", "r²SCAN+rVV10 first steps from several poses in the DFT code, 4 runs (173 atoms): 287 to 780 s each on 8 vCPUs (AMD EPYC).", "r²SCAN+rVV10 relaxation, 6 runs (173 atoms): 218 to 730 s each on 8 vCPUs (AMD EPYC).", "run in the DFT code that needed more memory, 3 runs: 197 to 209 s each on 8 vCPUs (AMD EPYC).", "r²SCAN+rVV10 single point, 3 runs (173 atoms): 72 to 222 s each on 16 vCPUs (AMD EPYC, Intel Xeon).", "rev-vdW-DF2 and RPBE single points, 2 runs (173 atoms): 60 to 74 s each on 8 vCPUs (AMD EPYC).", "HSE06 single point, 2 runs (173 atoms): 19 to 22 s each on one H200.", "ωB97M-V single point, 2 runs (173 atoms): 28 to 37 s each on one H200."]}